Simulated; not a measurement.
{"film": "amorphous In–Ga–Zn oxide (In:Ga:Zn = 5:1:6)", "defect": "an oxygen vacancy", "method": "Plane-wave PAW DFT in VASP 6.6.1, with the potentials In_d, Ga_d_GW, Zn, O and H, at 450 eV, in a periodic amorphous cell of about 72 metal atoms, made self-consistent at the one k-point (¼, ¼, ¼). Each run begins with a rough one in PBEsol, which in a charged cell gives a BRMIX warning, as it starts from neutral atoms. Every run is a single point at a structure that r²SCAN relaxed in our DFT code, in a cell that a learned potential had quenched. A defect's structure is a minimum from a search about one site. It needn't be the lowest there, nor its charge the stable one. The cell has one defect for about 100 O, and a uniform background cancels any charge. Its O are matched to the perfect film's by the least movement, which also names any vacant site, and a distance from the defect is from the nearest of that site and its H. r²SCAN and LAK are meta-GGAs, and HSE06 is a screened hybrid. A quadrupole coupling, as NMR sees it, is C_Q = eQV_zz/h, where V_zz is the largest principal value in size of the electric field gradient at the nucleus, with the atoms at rest and no spin. η is that tensor's asymmetry, from 0 to 1, and near 1 the sign of C_Q means little. Q is 2.85783 for ²H, −25.58 for ¹⁷O, 772 for ¹¹⁵In, 107 for ⁷¹Ga and 122 for ⁶⁷Zn, in mb (Pyykkö, Mol. Phys. 116, 1328, 2018), the last good to 8%. The cores are frozen, so their polarisation is left out. The atoms described are any H, any hydroxyl's O, the nearest metal to any H on metal and, where electrons are trapped, the nearby metal or pair of metals whose spheres gain most s electrons in r²SCAN. Beside an H, those must also match the metals that hold the electrons in our DFT code. If that leaves no O or no metal, the most changed one is added, which is that within 4 Å whose 1s level the defect moves most, up or down. In, Ga and Zn count as bonded to O within 2.65, 2.35 and 2.5 Å, and to H within 2.45, 2.2 and 2.25, and H to O within 1.3.", "film's_making": "The film is modelled by 7 cubic, periodic and stoichiometric cells of 162 atoms, with no surface and no hydrogen of their own. A learned potential cooled each from a melt, at 10 K/ps from 1,900 to 700 K, at no pressure. 1 more of this film's cells was dropped for beginning to crystallise. r²SCAN relaxed the cells to zero pressure, though a cube keeps a shear stress of about 1 GPa, and aged them: it put a vacancy (neutral, and +2) or a proton at each O, or a hydride beside each metal atom, relaxed, undid that and relaxed again, and kept any form that was over 0.04 eV lower with no O–O or metal–metal bond. A wider search can still find lower ones. A sputtered or ALD film isn't made so, and its structure may differ.", "known_errors": "Against PySCF's r²SCAN with all electrons in 11 small molecules, the gradients at In, Ga and Zn were on average 10 to 12% too small with the usual potentials, and 2 to 4% with semicore ones, which free the next s and p shells. With either they were about 4% too small at O, and 3% too large at H. In four cells of amorphous InGaZnO₄, semicore potentials raised In's by 10%, Ga's by 9% and Zn's by 4%. No value here is corrected for that. In five defects' cells with the usual potentials, a cutoff of 600 eV or four k-points moved an element's in r²SCAN by under 1% on average. No larger cell was tried, and no second code has repeated a film.", "lab_check": "Against seven measured couplings of Zn, Ga and O in crystalline oxides and hydroxides, r²SCAN's median miss was 20%, which misses our bar of 15%, LAK's 20% and HSE06's 18%. r²SCAN's were 20 to 26% too small at three Ga, 43% at the one Zn, and up to 17% too large at three O. With semicore potentials, which we tried afterwards, its median miss was 18%. We found none at In or H, or in a film.", "series": "Quadrupole couplings: oxygen vacancies in amorphous In–Ga–Zn oxide (In:Ga:Zn = 5:1:6)", "cell": {"name": "cell 4, site 151", "atoms_with_no_defect": "In30 Ga6 Zn36 O90", "side_Å": 12.75, "film's_density_g/cm³": 6.14}, "charge": "0", "metals_about_the_vacant_site_in_the_perfect_film": "In2Ga", "atoms_within_4_Å_of_the_defect_or_described_below,_by_their_numbers_in_this_cell,_xyz_in_Å": "the vacant site: 0.00 0.00 0.00; Ga 30: 1.33 -0.39 -0.54; In 29: -0.05 -0.70 1.64; O 92: 1.91 1.37 -0.93; O 84: 1.05 -1.42 -2.07; O 108: -1.54 2.46 0.23; O 103: -0.17 1.04 2.86; O 127: 2.99 -0.96 0.18; Zn 50: -0.56 2.62 1.81; O 83: -1.90 -1.60 2.07; O 88: -2.39 0.84 -2.06; In 9: -0.93 2.67 -1.69; Zn 57: 0.09 -3.12 -1.36; Zn 63: -2.27 -1.15 -2.37; O 131: 0.03 -3.48 0.56; O 122: 1.44 -1.37 2.95; O 76: 0.10 1.63 -3.18; O 143: -1.86 -2.78 -1.38; Zn 48: -1.92 -3.07 0.67; Zn 54: 0.71 -0.25 -3.69; In 2: 3.27 1.89 0.55; O 105: -3.81 -0.85 -0.04; Ga 31: -3.81 0.80 -0.86", "about_this_form": ["The film doesn't go back once this defect is undone, so its changes include a lasting rearrangement."], "nuclei": [{"nucleus": "¹⁷O of atom 131", "is": "the most changed O within 4 Å", "neighbours_(and_how_many_O_each_metal_has)": "Zn at 1.96 Å (4 O), Zn at 1.99 Å (4 O), In at 2.05 Å (5 O)", "from_the_defect_Å": 3.53, "in_the_perfect_film": "Zn at 2.00 Å (4 O), In at 2.04 Å (4 O), Zn at 2.05 Å (4 O)", "moved_from_there_Å": 0.29, "in_the_perfect_film_in_r²SCAN": {"C_Q_MHz": -4.01, "η": 0.51}, "C_Q_MHz": {"r²SCAN": -3.91, "LAK": -3.59, "HSE06": -4.2}, "η": {"r²SCAN": 0.94, "LAK": 0.97, "HSE06": 0.91}}, {"nucleus": "¹¹⁵In of atom 29", "is": "a metal with a share of the trapped electrons", "neighbours": "O at 2.10, 2.10 and 2.13 Å; nearest metal Ga at 2.59 Å", "from_the_defect_Å": 1.78, "in_the_perfect_film": "O at 2.03, 2.05, 2.06 and 2.10 Å; nearest metal Zn at 3.14 Å", "moved_from_there_Å": 0.27, "s_electrons_gained_in_r²SCAN": 0.11, "in_the_perfect_film_in_r²SCAN": {"C_Q_MHz": 195, "η": 0.83}, "C_Q_MHz": {"r²SCAN": -246, "LAK": -260, "HSE06": -268}, "η": {"r²SCAN": 0.81, "LAK": 0.76, "HSE06": 0.79}}, {"nucleus": "⁷¹Ga of atom 30", "is": "a metal with a share of the trapped electrons", "neighbours": "O at 1.86, 1.89 and 1.90 Å; nearest metal In at 2.59 Å", "from_the_defect_Å": 1.49, "in_the_perfect_film": "O at 1.80, 1.82, 1.84 and 1.92 Å; nearest metal In at 2.96 Å", "moved_from_there_Å": 0.39, "s_electrons_gained_in_r²SCAN": 0.06, "in_the_perfect_film_in_r²SCAN": {"C_Q_MHz": 22.2, "η": 0.3}, "C_Q_MHz": {"r²SCAN": 11.6, "LAK": 12.5, "HSE06": 12.2}, "η": {"r²SCAN": 0.85, "LAK": 0.97, "HSE06": 0.86}}], "other_atoms_within_4_Å": {"columns": "the atom (and its neighbours), its distance from the defect in Å, C_Q in MHz in the perfect film in r²SCAN, the same here in r²SCAN, LAK and HSE06, and η here in r²SCAN", "rows": ["O 92 (InGaZn, was In2GaZn) 2.53 -2.65 4.63 4.26 4.84 0.35", "O 84 (GaZn3) 2.72 4.07 4.09 3.83 4.25 0.45", "O 108 (In2Zn, was In2Zn2) 2.91 3.94 3.94 3.62 4.16 0.77", "O 103 (In2Zn2) 3.05 -2.00 2.00 1.84 2.09 0.24", "O 127 (InGaZn) 3.14 4.19 3.01 2.77 3.21 0.37", "Zn 50 (4 O) 3.23 -21.0 27.0 27.4 27.5 0.67", "O 83 (InZn3) 3.23 3.39 2.81 2.50 2.98 0.13", "O 88 (In2GaZn) 3.26 -2.66 3.80 3.53 3.96 0.58", "In 9 (5 O, was 6 O) 3.30 -367 -291 -288 -309 0.70", "Zn 57 (4 O) 3.40 -21.8 -18.0 -18.3 -19.0 0.46", "Zn 63 (4 O) 3.48 -20.1 -20.4 -20.7 -21.3 0.35", "O 122 (InZn2) 3.56 4.52 4.03 3.72 4.23 0.20", "O 76 (In2Zn2) 3.57 3.31 4.94 4.57 5.19 0.54", "O 143 (InZn3) 3.62 -1.83 1.99 1.92 2.07 0.61", "Zn 48 (4 O) 3.68 15.7 12.3 12.6 12.6 0.22", "Zn 54 (5 O) 3.77 21.5 11.4 11.6 11.3 0.58", "In 2 (4 O) 3.82 174 -214 -212 -228 0.76", "O 105 (InGaZn) 3.91 -4.79 -4.80 -4.67 -4.94 0.89", "Ga 31 (4 O) 3.99 -12.4 -12.4 -12.4 -13.0 0.98"]}, "run_times": ["r²SCAN ground state, with core levels and field gradients, in VASP, 2 runs (161 to 162 atoms): 558 to 704 s each on 16 vCPUs (AMD EPYC, Intel Xeon).", "LAK ground state, with core levels and field gradients, in VASP (161 atoms): 651 s on 16 vCPUs (Intel Xeon).", "HSE06 ground state, with core levels and field gradients, in VASP (161 atoms): 3,175 s on 16 vCPUs (Intel Xeon)."]}